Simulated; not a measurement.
{"formula": "Tl4TeBr2", "space_group": "I-42d", "property": "electric field gradients and quadrupole couplings", "method": {"name": "r²SCAN+rVV10", "program": "dft", "known_error": "In our tests on 74 crystals, 83 quadrupole couplings of various elements lay typically 10% from the measured ones, and within 25% four times in five, though small ones can be far off."}, "notes": ["The gradients are for atoms at rest. Vzz is the tensor's principal value of largest size. A coupling is the size of eQVzz/h, for the isotope's tabulated quadrupole moment Q (Stone, IAEA, INDC(NDS)-0833, 2021).", "Spin–orbit coupling is left out, which can move the gradients at and beside Tl and Te. In our tests it moved some heavy elements' by next to nothing, and Bi's in Bi₂Se₃ by over half.", "We haven't compared a gradient at Tl with measurement, so the known error doesn't cover it.", "The remaining notes are on the crystal's structure and ground state.", "Without spin–orbit coupling, the gap in r²SCAN+rVV10 of a halide of Tl or Pb is typically about 10% too narrow.", "With spin–orbit coupling a gap in r²SCAN+rVV10 is usually too narrow, so it needn't be nearer the real one than the gap without."], "structure": {"cell": {"a": 9.708, "c": 10.026}, "sites": [["Tl", "16e", 0.0736, 0.1732, 0.2999], ["Te", "4a", 0, 0, 0], ["Br", "8d", 0.3581, 0.25, 0.125]], "relaxed_in": "r²SCAN+rVV10", "starting_structure": "a calculated one from the Alexandria database"}, "values": {"sites": {"Tl": {"Vzz_1e21_V_per_m2": -11.8, "asymmetry": 0.61}, "Te": {"Vzz_1e21_V_per_m2": -2.09, "asymmetry": 0.0}, "Br": {"Vzz_1e21_V_per_m2": 1.59, "asymmetry": 0.4, "Vzz_axis": "towards a neighbouring Tl", "isotope": "79Br", "quadrupole_coupling_size_MHz": 11.9, "highest_NQR_line_MHz": 6.08}}}, "ground_state": {"method": "r²SCAN+rVV10", "program": "dft", "energy_above_hull_meV_per_atom": 27, "magnetic_order": "none"}, "notes_on_the_results": {"notes": ["By Löwdin's projections, Br's p orbital along the axis of Vzz holds 1.76 electrons, and the two across it 1.78 each on average. These counts move charge from anions to cations, so they compare only between sites with like neighbours, and to about 0.03 electron. In our tests an imbalance of under 0.2 electron followed the gradient poorly."]}, "run_times": {"this_property": ["r²SCAN+rVV10 single point with electric field gradients (14 atoms, 5×5×5 k-mesh): 47 s on 4 vCPUs (Intel Xeon).", "r²SCAN+rVV10 single point (14 atoms, 5×5×5 k-mesh): 75 s on 4 vCPUs (Intel Xeon).", "Together these used 8.1 vCPU-minutes."]}}